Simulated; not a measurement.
{"formula": "Cs2Sn(NH2)6", "space_group": "P-3", "property": "point defect", "of": {"defect": "N on Sn's site"}, "method": {"name": "r²SCAN+rVV10 supercell at one k-point, searched from several starting structures in PBEsol, corrected for its size, and set against HSE06's band edges", "program": "VASP 6.6.1, with our DFT code for the band edges and the permittivity, and pydefect 0.10.1 for the correction"}, "notes": ["Charges from +1 to −1 were calculated, in a supercell of 126 atoms whose images lie 11.9 Å apart. There, at one mean-value k-point, away from Γ, VASP relaxed eleven defect structures with PBEsol, and then, with r²SCAN+rVV10, the best at each charge that the defect held. A relaxation stops, often at its first step in the second functional, once it is predicted to gain under 4 meV more in the first or 8 meV in the second, and that gain is counted. One that runs out of steps may have up to 50 meV left. The size correction (after Kumagai and Oba) uses a static permittivity of 5.7 to 6.5 by axis.", "Only the nearest neighbours are listed, so longer bonds may be left out.", "The remaining notes are on the crystal's structure and ground state.", "The gap in r²SCAN+rVV10 is typically 20 to 30% too narrow, by our tests."], "caution": "Some of these results are doubtful; see the notes after them.", "structure": {"cell": {"a": 6.869, "c": 5.554}, "sites": [["Cs", "2d", "1/3", "2/3", 0.2402], ["Sn", "1a", 0, 0, 0], ["N", "6g", 0.1071, 0.3028, 0.7824], ["H", "6g", 0.0682, 0.2584, 0.6064], ["H", "6g", 0.1269, 0.7226, 0.7853]], "relaxed_in": "r²SCAN+rVV10", "starting_structure": "a calculated one from the Materials Project"}, "values": {"stable_charges": null, "transition_levels": null, "formation_energy_with_fermi_level_at_valence_band_top_eV": null, "formation_energy_with_fermi_level_in_mid_gap_eV": null}, "ground_state": {"method": "r²SCAN+rVV10", "program": "our DFT code", "energy_above_hull_meV_per_atom": 0, "magnetic_order": "none"}, "notes_on_the_results": {"notes": ["The band edges are HSE06's, by our DFT code, 4.2 eV apart. Aligned by the mean electrostatic potential, HSE06's valence-band top lies 0.59 eV below r²SCAN+rVV10's, and its conduction-band bottom 0.28 eV above r²SCAN+rVV10's, whose gap is 3.38 eV with the supercell's settings. These values leave out spin–orbit coupling, which narrows the ground state's gap by 0.03 eV. Unless it is said below, a deep level stays put while those edges move, so its depth changes by that edge's shift.", "The defect's levels aren't settled, since at a charge of +1 and −1 a run didn't finish or didn't settle.", "The study goes on without counting those runs of the defect, so none of the numbers below is settled. That leaves no calculated state at a charge of +1, though one there may be stable. It may lie far lower, so any formation energy below may be far too high, and any charge beyond those that were calculated is a guess. As the Fermi level rises through the gap, the defect's charge goes from 0 to −1. (0/−1) lies 2.38 eV above the valence-band top and 1.87 eV below the conduction-band bottom: its hole traps itself on a single N (one with 4 Cs and 2 H neighbours). That comes from the closed shell's own orbital, counted from the band edge, which avoids the self-interaction that spreads such a carrier. This level moves with that edge, so HSE06's shift is no part of its depth.", "At a charge of −1, it has 3 N at 1.43 Å, where Sn had 6 N at 2.19 Å (of which 3 N are now 3.20 Å away), and lies 0.7 Å off the site, and 12 H atoms have moved 0.9 to 1.0 Å off their sites. At a charge of 0 the defect has the trapped hole. 87% of its orbital is on one N. The N's 2 bonds to H, of 1.03 Å, hardly change, and its 4 bonds to Cs, of 2.91 to 3.84 Å, change by between −0.07 and +0.31 Å. Farther out, two H at 2.11 to 2.86 Å move most, by 0.46 to 0.52 Å.", "Formation energy, not settled: 6.03 eV with the Fermi level in mid-gap (6.03 eV at the valence-band top and 4.17 eV at the conduction-band bottom), with chemical potentials, counted from the elements at 0 K, of −0.37 eV for N and −0.09 eV for Sn, in equilibrium with solid Cs₄Sn₂₃ from the Materials Project, solid NH₃ from the Materials Project and solid Cs(NH₃)NH₂ from the Materials Project. By these energies the crystal can't form from H₂ and N₂ at 1000 K and 1 bar (−0.71 eV for H and −1.03 eV for N), so the growth that needs the least of those gases is taken, whether or not it is the best.", "At a charge of 0 the defect can capture an electron from the conduction-band bottom, which frees 1.87 eV. Its luminescence isn't settled, since its levels aren't, so these numbers are only for information. The atoms then move, by 4.6 amu^½ Å in mass-weighted distance, and give 0.84 eV to phonons, so the emission peaks at 1.03 eV. Of that relaxation, 0.28 eV is the correction for the cell's size, mostly for the ions' polarisation beyond it. The motion and its forces are only those within the cell. By the forces that set off that motion, the phonons' mean energy is 67 meV, and so the Huang–Rhys factor is 12. That makes the band 0.56 eV wide at half its height in the cold, and 0.60 eV at 300 K. The two states' parabolas cross 0.31 eV up, which is the classical barrier to capture without light. Any error in HSE06's gap passes into these energies.", "At a charge of +1 and −1 at least one starting structure didn't settle, or rearranged the whole cell, and is left out."], "on_the_method": {"known_error": "This sort of defect wasn't checked systematically, but donors' levels deeper than 0.1 eV were 0.4 eV from measured ones on average, and anion vacancies' 0.6 eV; formation energies were 0.5 eV off for Schottky and Frenkel pairs, nearly all in halides, and a like calculation of neutral oxygen vacancies was 0.8 eV off."}}, "run_times": {"this_property": ["Our DFT code, r²SCAN single point (21 atoms, 4×4×4 k-mesh): 10 s on 4 vCPUs (AMD EPYC).", "Our DFT code, r²SCAN single point (21 atoms, 180 k-points): 7 s on 16 vCPUs (AMD EPYC).", "Our DFT code, r²SCAN single point with band energies (21 atoms, 4×4×4 k-mesh, bands at 62 k-points): 8 s on 16 vCPUs (AMD EPYC).", "Our DFT code, r²SCAN single point with band energies (21 atoms, 4×4×4 k-mesh, bands at 3 k-points): 8 s on 4 vCPUs (AMD EPYC).", "Our DFT code, HSE06 single point (21 atoms, 36 k-points): 24 s on 16 vCPUs (AMD EPYC).", "Our DFT code, r²SCAN single point with band energies (21 atoms, 96 k-points, bands at 4 k-points): 12 s on 4 vCPUs (Intel Xeon).", "Our DFT code, r²SCAN DFPT Γ-point phonons, permittivity and Born charges with their ground state (21 atoms, 4×4×4 k-mesh, further k-points of its own for the field's response): 22 s on 16 vCPUs (AMD EPYC).", "pydefect, finite-size charge corrections, 14 runs: 2 to 4 s each on 4 vCPUs (AMD EPYC), summing to 37 s.", "Its runs, timed or not, include those on the perfect crystal, and any on an element, but not those behind its hull of competing phases."]}}